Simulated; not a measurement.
{"formula": "NiCoP4O12", "space_group": "C2/c", "property": "effective masses", "method": {"name": "r²SCAN+U without spin–orbit coupling or phonons, as the bare bands' conductivity masses, averaged over each edge's carriers at 300 K", "program": "The DFT code and BoltzTraP2 26.3.1"}, "notes": ["A carrier's mass is the harmonic mean over directions.", "The distance to the next band is the least at one k-point, among the states within 0.1 eV of the edge.", "The moments are held in their order, which a real crystal may have lost at 300 K. Another order, even of nearly the same energy, can halve or double a heavy mass.", "Values are capped at 50 mₑ. A heavier mass is only rough, and the interpolation's noise can make it far too light.", "These masses can depend strongly on the U, and with the same U two codes differed by a quarter in one of our tests. Real carriers in such a crystal may hop as small polarons, which are left out.", "The remaining notes are on the crystal's structure and ground state.", "In our tests on oxides, the gap in r²SCAN with a U missed measured ones by 0.5 eV on average, and was about as often too wide as too narrow.", "r²SCAN+U can choose the wrong magnetic order, or give one to a crystal that really has none."], "caution": "Some of these results are doubtful; see the notes after them.", "values": {"electron_mass_mₑ": "over 50", "electron_masses_by_direction_mₑ": {"along [101]": "over 50", "along b": "over 50", "at 11° from [10−1]": "over 50"}, "electron_density_of_states_mass_mₑ": 21, "effective_density_of_conduction_states_at_300_K_per_cm3": 2.4e+21, "distance_to_the_next_conduction_band_of_its_spin_eV": 0.0, "hole_mass_mₑ": "over 50", "hole_masses_by_direction_mₑ": {"at 6° from [101]": "over 50", "at 5° from [10−1]": "over 50", "along b": "over 50"}, "hole_density_of_states_mass_mₑ": 24, "effective_density_of_valence_states_at_300_K_per_cm3": 3e+21, "distance_to_the_next_valence_band_of_its_spin_eV": 0.0}, "structure": {"cell": {"a": 11.72, "b": 8.29, "c": 9.875, "beta": 118.26}, "sites": [["Ni", "4c", 0.25, 0.25, 0], ["Co", "4e", 0, 0.5549, 0.25], ["P", "8f", 0.0092, 0.2365, 0.4761], ["P", "8f", 0.1962, 0.0074, 0.697], ["O", "8f", 0.0346, 0.3802, 0.4079], ["O", "8f", 0.0503, 0.2547, 0.9181], ["O", "8f", 0.0766, 0.1105, 0.1561], ["O", "8f", 0.1424, 0.1409, 0.5646], ["O", "8f", 0.2025, 0.4162, 0.8249], ["O", "8f", 0.2343, 0.0773, 0.8491]], "relaxed_in": "r²SCAN+U (U = 2.4 eV on Ni and 2.3 eV on Co)", "starting_structure": "a calculated one from the Alexandria database"}, "ground_state": {"method": "r²SCAN+U", "program": "dft", "energy_above_hull_meV_per_atom": 0, "magnetic_order": "antiferromagnetic"}, "notes_on_the_results": {"notes": ["Electrons: 55 mₑ along [101], 1000 along b and 2200 at 11° from [10−1], with a harmonic mean of 150. Their density-of-states mass, with all bands and valleys, is 20.7 mₑ. At the edge's own wavevector, the next band of its spin lies 0.04 eV higher. Among the states within 0.1 eV of the edge, that vertical distance falls to zero.", "Holes: 53 mₑ at 6° from [101], 110 at 5° from [10−1] and 260 along b, with a harmonic mean of 94. Their density-of-states mass, with all bands and valleys, is 24.2 mₑ. At the edge's own wavevector, the next band of its spin lies 0.04 eV lower. Among the states within 0.1 eV of the edge, that vertical distance falls to zero.", "The magnetic cell is twice as large as the crystal's primitive cell. That folds the bands, so the next band can be the same one, brought from another wavevector.", "A check of the slopes at some points suggests that the interpolation makes the electrons about 12% too heavy.", "A check of the slopes at some points suggests that the interpolation makes the holes about 12% too heavy."], "on_the_method": {"known_error": "We have no test on magnets or on bands as narrow as its electrons' and holes', whose masses depend strongly on the functional and the U, and whose real carriers often hop as small polarons."}}, "run_times": {"this_property": ["r²SCAN+U single point with band energies, 7 runs (72 atoms, 60 k-points, spin-polarised): from 71 s (bands at 1 k-point) to 6.4 min (bands at 160 k-points) on 16 vCPUs (AMD EPYC), summing to 29 min.", "BoltzTraP2, band interpolation and Boltzmann transport (72 atoms, 20 bands, 33 irreducible k-points): 4 s on 4 vCPUs (AMD EPYC).", "Together these used 7.8 vCPU-hours."]}}